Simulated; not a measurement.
{"formula": "Rb3MgH5", "space_group": "I4/mcm", "property": "band gap", "method": {"name": "HSE06, without phonons or spin–orbit coupling, but for the values that name the coupling", "program": "dft"}, "notes": ["HSE06's band edges were sought on its k-mesh, at points where the ground state's bands lie at or near their edges, and where its own levels pointed to a narrower gap. So a place that symmetry doesn't fix is usually taken from those bands, and is only rough.", "Coordinates of k are in the reciprocal axes of the conventional cell."], "structure": {"cell": {"a": 7.885, "c": 12.296}, "sites": [["Rb", "4a", 0, 0, 0.25], ["Rb", "8h", 0.1794, 0.6794, 0], ["Mg", "4b", 0, 0.5, 0.25], ["H", "4c", 0, 0, 0], ["H", "16l", 0.1308, 0.6308, 0.3418]], "relaxed_in": "r²SCAN", "starting_structure": "a calculated one from the Materials Project"}, "values": {"band_gap_eV": 4.04, "gap_type": "indirect", "valence_top_at": "Γ", "conduction_bottom_at": "near k = (0.33, 0, 0)", "least_direct_gap_eV": 4.1, "least_direct_gap_at": "Γ", "band_gap_with_spin_orbit_eV": 4.04}, "ground_state": {"method": "r²SCAN", "program": "dft", "energy_above_hull_meV_per_atom": 15, "band_gap_eV": 3.46, "magnetic_order": "none"}, "notes_on_the_results": {"notes": ["At their nearest, the two edges' k-points lie 0.27 Å⁻¹ apart.", "Spin–orbit coupling doesn't change the gap in r²SCAN on this structure, and so is taken not to change HSE06's."], "on_the_method": {"known_error": "In our tests on crystals other than halides to which it gave 4 to 6 eV, HSE06 missed 14 measured band gaps by 0.4 eV on average, nearly always too narrow, and 28 edges of absorption by as much, either way."}}, "run_times": {"this_property": ["HSE06 single point with band energies (18 atoms, 16 k-points, bands at 3 k-points): 14 s on 16 vCPUs (AMD EPYC).", "r²SCAN+SOC single point with band energies (18 atoms, 3×3×3 k-mesh, with a search for the band edges over many further k-points): 11 s on 16 vCPUs (AMD EPYC).", "Together these used 6.7 vCPU-minutes.", "Of these, the runs added for a study of the band edges with spin–orbit coupling (methods run: r²SCAN+SOC) used 2.9 vCPU-minutes.", "A calculation may also rest on runs that weren't added for it."]}}